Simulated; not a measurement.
{"formula": "Nb4VMo5", "space_group": "P4/mmm", "property": "relaxed structure and formation energy", "method": {"name": "r²SCAN", "program": "dft", "known_error": "On alloys and other crystals with few anions or none in our tests, it missed measured formation enthalpies by 0.05 eV per atom and volumes by 1.5% on average. Its competing phases and elements may have used any of our builds. Put on one zero, their energies agreed within 0.13 meV per atom in nine of ten, but about one magnetic run in fifty ended in another state."}, "notes": ["A learned potential took the relaxation's first steps, and DFT finished it. No distortion of lower symmetry was looked for, except any that an order of spins or orbitals brings, so the crystal may be unstable against one.", "The hull is built from a list of measured and predicted phases of these elements, in the same method. Most of those were relaxed by a learned potential and then loosely by DFT, which in a few left the potential's cell as it was.", "In our tests the cohesive energies of 22 transition metals missed by 0.4 eV per atom on average, and a compound carries its elements' errors in proportion.", "The states at the Fermi level are averaged over about 0.1 eV.", "A label such as Nb1 counts that element's sites, in the structure's order.", "The formation energy is relative to bcc Nb, bcc V and bcc Mo.", "Our list of phases has no other structure of this formula, so none was compared."], "structure": {"cell": {"a": 3.189, "c": 15.926}, "sites": [["Nb", "2g", 0, 0, 0.1955], ["Nb", "2g", 0, 0, 0.3984], ["V", "1a", 0, 0, 0], ["Mo", "1d", 0.5, 0.5, 0.5], ["Mo", "2h", 0.5, 0.5, 0.0938], ["Mo", "2h", 0.5, 0.5, 0.2966]], "relaxed_in": "r²SCAN", "before_relaxation": {"source": "a calculated one from the Alexandria database", "space_group": "P4/mmm", "cell": {"a": 3.207, "c": 16.008}, "sites": [["Nb", "2g", 0, 0, 0.1954], ["Nb", "2g", 0, 0, 0.3984], ["V", "1a", 0, 0, 0], ["Mo", "1d", 0.5, 0.5, 0.5], ["Mo", "2h", 0.5, 0.5, 0.0936], ["Mo", "2h", 0.5, 0.5, 0.2966]]}}, "values": {"formation_energy_eV_per_atom": -0.11, "energy_above_hull_meV_per_atom": 20, "cohesive_energy_eV_per_atom": 5.97, "band_gap_eV": 0.0, "states_at_fermi_level_per_eV_per_atom": 0.58, "unenhanced_sommerfeld_coefficient_mJ_per_K2_per_mol_of_atoms": 1.38, "density_g_per_cm3": 9.25, "volume_Å3_per_atom": 16.2, "magnetic_order": "none", "dimensions_of_bonding": 3, "is_polar": false, "nearest_neighbours_Å": {"V–Mo": 2.71, "Nb–Mo": 2.77}, "neighbours": {"Nb1": "8 Mo (4 at 2.77 and 4 at 2.78 Å), 1 V at 3.11 Å and 5 Nb (4 at 3.19 and 1 at 3.23 Å)", "Nb2": "8 Mo at 2.78 Å and 6 Nb (4 at 3.19, 1 at 3.23 and 1 at 3.24 Å)", "V": "8 Mo at 2.71 Å, 2 Nb at 3.11 Å and 4 V at 3.19 Å", "Mo1": "8 Nb at 2.78 Å and 6 Mo (4 at 3.19 and 2 at 3.24 Å)", "Mo2": "4 V at 2.71 Å, 4 Nb at 2.78 Å and 6 Mo (1 at 2.99, 4 at 3.19 and 1 at 3.23 Å)", "Mo3": "8 Nb (4 at 2.77 and 4 at 2.78 Å) and 6 Mo (4 at 3.19, 1 at 3.23 and 1 at 3.24 Å)"}, "lowest_mixture_of_other_formulas": [{"formula": "NbMo", "space_group": "Pm-3m", "share_of_atoms": 0.8, "formation_energy_eV_per_atom": -0.13, "structure_is_from": "OQMD"}, {"formula": "VMo", "space_group": "Pm-3m", "share_of_atoms": 0.2, "formation_energy_eV_per_atom": -0.13, "structure_is_from": "OQMD"}], "energy_above_that_mixture_meV_per_atom": 20}, "notes_on_the_results": {"notes": ["The relaxed crystal is itself among the listed phases, one from Alexandria.", "No lower state came from starting with parallel or opposed spins."]}, "run_times": {"relaxation_and_ground_state": ["The learned potential PET-OMat, first guess at the structure, which DFT may not use (10 atoms): 10 s on 4 vCPUs (AMD EPYC).", "r²SCAN single point, 6 runs (10 atoms): from 9 s (256 k-points, light settings) to 23 s (256 k-points, spin-polarised, light settings) on 4 vCPUs (AMD EPYC), summing to 92 s.", "r²SCAN single point, 4 runs (20 atoms, 128 k-points, spin-polarised, light settings): 10 to 15 s each on 16 vCPUs (AMD EPYC), summing to 51 s.", "r²SCAN relaxation, 2 runs (10 atoms): 11 s (256 k-points, 5 steps) and 11 s (512 k-points, 4 steps) on 16 vCPUs (AMD EPYC).", "r²SCAN single point with band energies (10 atoms, 288 k-points, bands at 162 k-points): 10 s on 16 vCPUs (AMD EPYC).", "Together these used 29 vCPU-minutes."]}}